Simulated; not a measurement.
{"title": "A matched pair for the selective deposition of HfO₂: HfCp(NMe₂)₃, with no inhibitor, on H-terminated Si(110) and on SiO₂", "precursor": "HfCp(NMe₂)₃ [(cyclopentadienyl)tris(dimethylamido)hafnium]", "series": ["Selective deposition: HfCp(NMe₂)₃ [(cyclopentadienyl)tris(dimethylamido)hafnium], with no inhibitor, on two surfaces. The first is each member in turn, and the second is amorphous SiO₂ with 4.1 OH per nm²", "Selective deposition: each precursor, with no inhibitor, on two surfaces. The first is Si(110), with one H on each top Si atom, and the second is amorphous SiO₂ with 4.1 OH per nm²"], "method": "Plane-wave PAW DFT, on periodic slabs. Learned potentials quenched any glass and proposed the poses and paths, and r²SCAN+rVV10 refined the lowest, so it gives the structures, bond lengths and charges. The other functionals' energies are single points on those structures, with hybrids only where the slab has a gap. A lower pose or path may exist, and only a few sorts of first reaction were searched.", "known_errors": "Such calculations failed our test of whether they predict a measured selectivity. A kinetic rule, which we fixed beforehand, turned their energies into a call of growth on one surface, on the other, or with no selectivity. It was right for 22 of 50 published cases (44%), where always saying “no selectivity” is right for 25. Of the 25 selective cases it got 6 and had 3 backwards, and it called 9 of the other 25 selective. Where all the functionals agreed it was right for 19 of 38. On 24 further cases it got 11, as does that same guess. This tests the slabs, the energies and that rule together, and says nothing of any one energy's accuracy. The simpler comparisons of rates that are given here weren't tested themselves, and neither they nor the methods' agreement should be read as a forecast of whether or where a film grows. Each surface is one small, ideal patch, which is taken to stay as it is. A rate is that of the most reactive site that was found, however scarce, so a face with few such sites can seem as reactive as one with many. Steps, grain boundaries, dirt, later reactions, the precursor's decomposition in the gas and the growth of nuclei are left out, so a ratio of first steps' rates isn't a film's selectivity. This method's transition states missed our check against measurements: r²SCAN+rVV10 put 18 of 19, mostly of small molecules on silicon and metals, lower against the gas than experiments do, and was off by 0.38 eV on average (76% of their mean size, or 3.7 decades in a rate at 250 °C), and rev-vdW-DF2 by 0.30 eV (59%). A second check judged r²SCAN+rVV10's mean errors by pass marks that we fixed beforehand. Its measurements are mostly of small molecules, and its desorptions mostly of weakly bound ones, near 200 K. The 55 free-energy barriers to desorption from metals were 22% off, mostly too high, which passes, but is no better than guessing one value for all (rev-vdW-DF2 was 30% off, mostly too low, and misses). Without Au and Ag r²SCAN+rVV10's error is 32%, which would miss. The 31 on bare oxides and graphite were 18% off, which passes (rev-vdW-DF2 was 29% off, and misses). The 20 prefactors of desorption were 1.5 decades off, mostly too high, which only just passes, but is no better than guessing one value for all. The 16 free-energy barriers to a first reaction on metals were 26% off, mostly too low, which misses (rev-vdW-DF2 was 26% off, mostly too low, and misses). The 14 free-energy barriers to a layer's decomposition on metals were 51% off, mostly too high, which misses, and is no better than guessing one value for all (rev-vdW-DF2 was 50% off, and misses). The worst was four times too high, in a perfect layer that left its fragments no free site, and 3 more layers gave no value. The 10 chances that a precursor reacts at a collision were 4.2 decades off, too high in 8, which misses, and is no better than guessing one value for all (rev-vdW-DF2 was 4.0 decades off, too high in 8, and misses). About half of those references are our estimates from the dose that saturates a face, whereas the calculation is for its best site. The 12 chances that H₂ or CH₄ reacts at a collision with a metal were 1.6 decades off, too high in 12, which passes (rev-vdW-DF2 was 1.0 decades off, too high in 10, and passes). The 43 full layers' densities were 27% off, which misses. On metals the outcome was right for 42 of 43 molecules that react on heating, and 18 of 27 that leave whole, which misses. Another 5 of its slowest cases hadn't ended. No rate was checked for a precursor of Mo, Ru or Hf, on a native oxide, or for any precursor on a layer. The SiO₂ slab isn't in its lowest form. The values here count from the slab as it was prepared, unless they say otherwise.", "definitions": "Energies are electronic ones, in eV, with no zero-point term. A binding energy, a top and a reaction energy count from the surface and the molecule apart, and are negative where they lie lower. A reaction's top is its highest saddle, or what stands in for one, and its products may lie higher still. Its barrier is that top above the whole molecule's bound state, as it's given. No barrier was searched between that state and the gas or a path's start, so the desorption barrier is taken as the binding's size. A reaction's values are those of the site where its path was followed, and its product may lie lower at another. A table of the fastest reaction's rates takes each method's own fastest at each temperature. A star marks what is bound to the surface, and ·H a molecule or ligand that has taken up a hydrogen.", "rates": {"about": "Rates are by transition-state theory, from each named method's energies on r²SCAN+rVV10's structures, with a value for each temperature. The spread is the range of the methods' logarithms. rev-vdW-DF2 and optB88-vdW are close kin, so their agreement shows little. Gases are ideal, with their translation, rigid rotation, symmetry number and spin. Calculated vibrations are r²SCAN+rVV10's harmonic ones, of the whole molecule and of the surface's light atoms that it engages. A small imaginary one counts as real, and any under 50 cm⁻¹ is raised to that. Estimated vibrations come from a rule of ours, which turns a gas's rigid motions into soft vibrations and is fitted to calculated ones, so their prefactors are only typical ones. On 919 calculated states, most of them outside that fit, it misses the free energy's thermal part by 12% on average (about 13-fold in a rate at 280 °C), and by far more with bulky ligands, so it's shifted to match a like calculated state where there is one. Every site is taken to cover 0.2 nm², to match the calculated one, to ignore its neighbours and to trap each molecule that strikes it while it's empty. Desorption follows from that by detailed balance. “At once” marks a constant over kT/h, about 10¹³ s⁻¹, where this theory fails and no spread is given. A reaction's rate is how fast an unreacted site is converted for good, if that were its only reaction. A product can fall back until its by-product leaves, or until a further step uses it up, which is assumed to take a second. Only the time that a site spends unreacted is counted, so a rate can exceed that step's. The rate includes the wait for a molecule, so it can't exceed the collisions, and methods that all reach that limit may still differ on the barrier. Tunnelling, other conformers and a weakly bound molecule's free gliding are left out, so the spread isn't the whole error. These are single steps on an ideal face, and not rates of growth.", "celsius": [150, 250, 350], "pressures_Pa": {"precursor": 10}}, "surfaces": {"H-terminated Si(110)": {"is": "Si(110), with one H on each top Si atom", "slab's_band_edges_from_the_vacuum_eV": {"r²SCAN+rVV10": {"highest_filled": -5.3, "lowest_empty": -3.23}, "HSE06-D3(BJ)": {"highest_filled": -5.52, "lowest_empty": -3.02}}}, "SiO₂": {"is": "amorphous SiO₂ with 4.1 OH per nm²", "note": "This is one patch of 1.5 nm² of one glass, whose sites differ from each other and from other patches'. It has strained small rings, and hollows about 5 Å deep.", "slab's_band_edges_from_the_vacuum_eV": {"r²SCAN+rVV10": {"highest_filled": -8.15, "lowest_empty": -1.93}, "HSE06-D3(BJ)": {"highest_filled": -9.09, "lowest_empty": -1.75}}}}, "precursor_on_the_clean_surfaces": {"H-terminated Si(110)": {"cell": "1.25 nm², 84 atoms before the gas, 2×2 k-points and 510 eV", "whole_molecule": {"held_by": "no bond or hydrogen bond, going by distances", "shortest_distances_Å": {"its H to the face's Si": 2.91}, "binding_energy_eV": {"r²SCAN+rVV10": -0.6, "rev-vdW-DF2": -0.59, "optB88-vdW": -0.83, "HSE06-D3(BJ)": -0.73, "ωB97M-V": -0.74, "spread": "0.24 eV (40%)"}, "vibrations": "calculated", "desorption": {"log10_rate_constant_per_second": {"r²SCAN+rVV10": ["at once", "at once", "at once"], "rev-vdW-DF2": ["at once", "at once", "at once"], "optB88-vdW": [10.4, 12.1, "at once"], "HSE06-D3(BJ)": [11.5, 13.0, "at once"], "ωB97M-V": [11.4, 12.9, "at once"]}}}, "fastest_reaction_by_r²SCAN+rVV10_at_250_C": {"equation": "Si–H* + HfCp(NMe₂)₃ → Si–Hf(C₅H₅)(NMe₂)₂* + HNMe₂", "doubts": ["Some of these results are doubtful; see the notes after them."], "sort": "exchange of its NMe₂ with the face's Si–H", "lengths_at_its_top_Å": {"Si–H, parting": 1.78, "H–N, forming": 1.39, "Hf–Si, forming": 4.55}, "barrier_eV": {"r²SCAN+rVV10": 0.66, "rev-vdW-DF2": 0.65, "optB88-vdW": 0.71, "HSE06-D3(BJ)": 0.64, "ωB97M-V": 0.88, "spread": "0.24 eV (36%)"}, "reaction_energy_with_the_by_product_in_the_gas_eV": {"r²SCAN+rVV10": 0.19, "rev-vdW-DF2": 0.18, "optB88-vdW": 0.08, "HSE06-D3(BJ)": -0.15, "ωB97M-V": 0.04, "spread": "0.34 eV (179%)"}, "vibrations": "calculated", "log10_prefactor_per_second_at_250_C": 12.4, "notes_on_the_results": {"doubts": ["Its saddle is that of one stage of the reaction, and wasn't joined to the reactants and the product, so a higher one may lie on the way."]}}, "log10_rate_of_the_fastest_reaction_per_site_per_second": {"r²SCAN+rVV10": [-4.4, -4.1, -3.9], "rev-vdW-DF2": [-4.4, -4.1, -3.9], "optB88-vdW": [-2.4, -2.5, -2.5], "HSE06-D3(BJ)": [-2.6, -2.7, -2.7], "ωB97M-V": [-5.3, -4.8, -4.5], "spread": [2.9, 2.3, 2.0]}, "other_reactions": [{"equation": "Si–H* + HfCp(NMe₂)₃ → Si–Hf(NMe₂)₃* + CpH", "r²SCAN+rVV10": {"reaction_energy_with_the_by_product_in_the_gas_eV": 0.85}}]}, "SiO₂": {"cell": "1.45 nm², 101 atoms before the gas, 1×1 k-points and 540 eV", "doubts": ["Some of these results are doubtful; see the notes after them."], "whole_molecule": {"held_by": "1 hydrogen bond between its N and the face's H", "shortest_distances_Å": {"its N to the face's H": 1.6}, "its_most_stretched_bond": "Hf–N, by 5%", "bader_charge_of_the_bound_molecule_e": 0.15, "binding_energy_eV": {"r²SCAN+rVV10": -1.3, "rev-vdW-DF2": -1.15, "optB88-vdW": -1.51, "HSE06-D3(BJ)": -1.37, "ωB97M-V": -1.32, "spread": "0.36 eV (28%)"}, "vibrations": "calculated", "desorption": {"log10_prefactor_per_second_at_250_C": 20.6, "log10_rate_constant_per_second": {"r²SCAN+rVV10": [6.2, 9.0, 10.9], "rev-vdW-DF2": [8.0, 10.4, 12.0], "optB88-vdW": [3.7, 6.9, 9.1], "HSE06-D3(BJ)": [5.4, 8.3, 10.3], "ωB97M-V": [6.0, 8.8, 10.7], "spread": [4.3, 3.5, 2.9]}}}, "fastest_reaction_by_r²SCAN+rVV10_at_250_C": {"equation": "O–H* + HfCp(NMe₂)₃ → O–Hf(C₅H₅)(NMe₂)₂* + HNMe₂", "sort": "exchange of its NMe₂ with the face's O–H", "lengths_at_its_top_Å": {"O–H, parting": 1.85, "H–N, forming": 1.02, "Hf–O, forming": 2.92}, "barrier_eV": "Its top lies below the bound state that is given.", "reaction_energy_with_the_by_product_in_the_gas_eV": {"r²SCAN+rVV10": -1.74, "rev-vdW-DF2": -1.66, "optB88-vdW": -1.95, "HSE06-D3(BJ)": -1.9, "ωB97M-V": -1.85, "spread": "0.29 eV (17%)"}, "desorption_barrier_of_the_by_product_eV": {"r²SCAN+rVV10": 0.58, "rev-vdW-DF2": 0.46, "optB88-vdW": 0.57, "HSE06-D3(BJ)": 0.44, "ωB97M-V": 0.62, "spread": "0.18 eV (31%)"}, "vibrations": "calculated"}, "log10_rate_of_the_fastest_reaction_per_site_per_second": {"r²SCAN+rVV10": [4.1, 4.1, 4.0], "rev-vdW-DF2": [4.1, 4.1, 4.0], "optB88-vdW": [4.1, 4.1, 4.0], "HSE06-D3(BJ)": [4.1, 4.1, 4.0], "ωB97M-V": [4.1, 4.1, 4.0], "spread": [0.0, 0.0, 0.0]}, "other_reactions": [{"equation": "O–H* + HfCp(NMe₂)₃ → O–Hf(NMe₂)₃* + CpH", "doubts": ["Some of these results are doubtful; see the notes after them."], "r²SCAN+rVV10": {"reaction_energy_with_the_by_product_in_the_gas_eV": -0.67}, "notes_on_the_results": {"doubts": ["Another proposed path, which might be lower, came to nothing in DFT."]}}], "notes_on_the_results": {"doubts": ["One of its paths starts from a minimum at about -1.8 eV in r²SCAN+rVV10, which lies below the bound molecule but wasn't counted as whole. A molecule that settles there is held more firmly, and may face higher barriers, than is given."]}}}, "comparison": {"about": "These are calculated steps on ideal slabs, and no forecast of whether or where a film grows, even where the methods agree. A rule that we built on such steps called 22 of 50 published cases of selective deposition rightly (44%), where always saying “no selectivity” gets 25. What follows comes from the same states as the rates above. The precursor's uptake is how often an empty site gains it for at least a second. Where the bound molecule stays that long, every collision is assumed to count, less any that a calculated saddle before that state turns back. Otherwise it's the collisions times the chance of its likeliest reaction that leaves its central atom there. It has a range where a product can fall back or carry that atom off, or where the whole molecule, if it ignored its neighbours, would fill most sites but leaves within a second, as the further step that uses that state up takes a second or no time. Where r²SCAN+rVV10 has a by-product leave within that second, its calculated exit is the further step, and gives no range.", "log10_of_the_precursor's_uptake_on_H-terminated Si(110)_over_that_on_SiO₂": {"r²SCAN+rVV10": [-8.5, -8.2, -7.9], "rev-vdW-DF2": [-8.6, -8.2, -7.9], "optB88-vdW": [-6.5, -6.6, -6.5], "HSE06-D3(BJ)": [-6.7, -6.7, -6.7], "ωB97M-V": [-9.4, -8.9, -8.5], "spread": [2.9, 2.3, 2.0]}, "at_250_C": "By r²SCAN+rVV10, on H-terminated Si(110) the precursor is taken up by reacting (Si–H* + HfCp(NMe₂)₃ → Si–Hf(C₅H₅)(NMe₂)₂* + HNMe₂), at about 10^-4 s⁻¹. On H-terminated Si(110) part of that reaction's way has no calculated top, so the rate may be too high. On SiO₂ the precursor is taken up by reacting (O–H* + HfCp(NMe₂)₃ → O–Hf(C₅H₅)(NMe₂)₂* + HNMe₂), at about 10^4 s⁻¹. Its calculated uptake is at least tenfold faster on SiO₂ by all 5 methods."}, "run_times": {"about": "Measured hours of all the calculations that this pair draws on, most of which other records share. A card is a GPU.", "programs": ["dft", "dft", "PET-MAD-S 1.6.0", "dft-python", "simple-dftd3 1.7"], "r²SCAN+rVV10": {"core_hours": 465.99, "card_hours": 0.39}, "rev-vdW-DF2": {"core_hours": 10.13}, "optB88-vdW": {"core_hours": 11.04}, "HSE06-D3(BJ)": {"core_hours": 24.6, "card_hours": 0.08}, "ωB97M-V": {"core_hours": 71.47, "card_hours": 0.17}, "searches, and other runs": {"core_hours": 307.66, "card_hours": 0.19}}}